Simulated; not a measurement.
{"formula": "Y5Sb4Se", "space_group": "Immm", "property": "electric field gradients and quadrupole couplings", "method": {"name": "r²SCAN+rVV10", "program": "dft", "known_error": "In our tests on 74 crystals, 83 quadrupole couplings of various elements lay typically 10% from the measured ones, and within 25% four times in five, though small ones can be far off."}, "notes": ["The gradients are for atoms at rest. Vzz is the tensor's principal value of largest size. A coupling is the size of eQVzz/h, for the isotope's tabulated quadrupole moment Q (Stone, IAEA, INDC(NDS)-0833, 2021). A site's number counts its element's sites in the structure's order.", "Spin–orbit coupling is left out, which can move the gradients at and beside Sb. In our tests it moved some heavy elements' by next to nothing, and Bi's in Bi₂Se₃ by over half."], "caution": "Some of these results are doubtful; see the notes after them.", "structure": {"cell": {"a": 4.316, "b": 6.107, "c": 21.553}, "sites": [["Y", "2a", 0, 0, 0], ["Y", "4i", 0, 0, 0.2009], ["Y", "4i", 0, 0, 0.4028], ["Sb", "4j", 0.5, 0, 0.0991], ["Sb", "4j", 0.5, 0, 0.3027], ["Se", "2d", 0.5, 0, 0.5]], "relaxed_in": "r²SCAN+rVV10", "starting_structure": "a calculated one from the Alexandria database"}, "values": {"sites": {"Y1": {"Vzz_1e21_V_per_m2": 7.82, "asymmetry": 0.04}, "Y2": {"Vzz_1e21_V_per_m2": -0.9, "asymmetry": 0.14}, "Y3": {"Vzz_1e21_V_per_m2": -2.7, "asymmetry": 0.27}, "Sb1": {"Vzz_1e21_V_per_m2": 0.99, "asymmetry": 0.5, "Vzz_axis": "along b (towards a neighbouring Y)", "isotope": "121Sb", "quadrupole_coupling_size_MHz": 13.0, "highest_NQR_line_MHz": 3.73}, "Sb2": {"Vzz_1e21_V_per_m2": -0.51, "asymmetry": 0.78, "Vzz_axis": "along a", "isotope": "121Sb", "quadrupole_coupling_size_MHz": 6.64, "highest_NQR_line_MHz": 1.82}, "Se": {"Vzz_1e21_V_per_m2": -2.15, "asymmetry": 0.88}}}, "ground_state": {"method": "r²SCAN+rVV10", "program": "dft", "energy_above_hull_meV_per_atom": 4, "magnetic_order": "none"}, "notes_on_the_results": {"notes": ["At Sb1, a coarser mesh of k-points changes the gradient by 10%.", "At Sb2, a coarser mesh of k-points changes the gradient by 20%.", "By Löwdin's projections, Sb1's p orbital along the axis of Vzz holds 1.34 electrons, and the two across it 1.34 each on average; Sb2's p orbital along the axis of Vzz holds 1.34 electrons, and the two across it 1.34 each on average. These counts move charge from anions to cations, so they compare only between sites with like neighbours, and to about 0.03 electron. In our tests an imbalance of under 0.2 electron followed the gradient poorly.", "At Y1, Y2, Y3 and Se, a coarser mesh of k-points may change the gradient by up to a quarter, or by 0.04 × 10²¹ V/m² where it is small.", "Where the asymmetry is near 1, Vzz's sign and axis say little."]}, "run_times": {"this_property": ["r²SCAN+rVV10 single point with electric field gradients, 2 runs (10 atoms): 17 s (675 k-points) and 30 s (1,620 k-points) on 16 vCPUs (AMD EPYC).", "r²SCAN+rVV10 single point (10 atoms, 336 k-points): 16 s on 16 vCPUs (AMD EPYC).", "Together these used 17 vCPU-minutes."]}}